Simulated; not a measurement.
{"series": "Ions by the loss of F from ZrFₙ(NMe2), in the gas", "what_changes": "the number of F ligands, n", "about": "These values are gathered from the members' own records, and the series may have further members that aren't given here. A pair of members is compared in the methods that have both. The methods disagree on it if two put it in opposite orders, each by more than any stated margin, and it's otherwise too close to tell if one is within that margin. Signs are counted likewise. A percentage is null where the mean size is within the margin. Agreement between methods doesn't show that they're right.", "quantities": [{"quantity": "the threshold at 0 K of dissociative attachment, with the electron on what is lost, in eV", "methods_and_checks": ["A threshold is the least energy that an electron has to bring for the parts at rest, with no barrier or resonance calculated, and a negative one means that the step gives out energy. Single points in PySCF, in a triple-zeta basis with diffuse functions (quadruple zeta for CCSD(T)), on ωB97X-D3(BJ) structures, with a shared spin–orbit shift and, unless the value is vertical, zero-point energy. A member may never have been made. Each ion has the lowest form that any start reached. Other isomers weren't searched for, and may lie lower. Thresholds of attachment aren't checked against measurements."], "members": [{"member": "e⁻ + ZrF(NMe2) → Zr(NMe2) + F⁻", "note": "The methods disagree on the spin of ZrF(NMe2): the singlet is lower in ωB97M-V, by up to 0.04 eV. The relaxed ZrF(NMe2) is taken as the triplet in every method. The methods disagree on the spin of Zr(NMe2): the quartet is lower in r²SCAN-D4, by up to 0.06 eV. The relaxed Zr(NMe2) is taken as the doublet in every method.", "ωB97M-V": 3.27, "PBE0-D3(BJ)": 3.54, "r²SCAN-D4": 3.64, "B2GP-PLYP-D3(BJ)": 3.32, "CCSD(T)": 3.2}, {"member": "e⁻ + ZrF2(NMe2) → ZrF(NMe2) + F⁻", "note": "The methods disagree on the spin of ZrF(NMe2): the singlet is lower in ωB97M-V, by up to 0.04 eV. The relaxed ZrF(NMe2) is taken as the triplet in every method.", "ωB97M-V": 3.73, "PBE0-D3(BJ)": 3.64, "r²SCAN-D4": 3.7, "B2GP-PLYP-D3(BJ)": 3.69, "CCSD(T)": 3.74}, {"member": "e⁻ + ZrF3(NMe2) → ZrF2(NMe2) + F⁻", "ωB97M-V": 3.33, "PBE0-D3(BJ)": 3.28, "r²SCAN-D4": 3.32, "B2GP-PLYP-D3(BJ)": 3.29, "CCSD(T)": 3.33}], "agreement": {"margin": 0.05, "all methods": {"on_each_member's_sign": {"agree": 3, "disagree": 0}, "on_each_pair's_order": {"agree": 2, "disagree": 1}}, "PBE0-D3(BJ) against ωB97M-V": {"on_each_member's_sign": {"agree": 3, "disagree": 0}, "on_each_pair's_order": {"agree": 2, "disagree": 1}, "mean_difference": 0.0433, "mean_absolute_difference_as_percent_of_the_mean_size": 4.0, "mean_absolute_difference_in_changes_between_members_as_percent_of_their_mean_size": 78.3}, "r²SCAN-D4 against ωB97M-V": {"on_each_member's_sign": {"agree": 3, "disagree": 0}, "on_each_pair's_order": {"agree": 2, "disagree": 1}, "mean_difference": 0.11, "mean_absolute_difference_as_percent_of_the_mean_size": 4.0, "mean_absolute_difference_in_changes_between_members_as_percent_of_their_mean_size": 87.0}, "B2GP-PLYP-D3(BJ) against ωB97M-V": {"on_each_member's_sign": {"agree": 3, "disagree": 0}, "on_each_pair's_order": {"agree": 2, "disagree": 0, "too_close_to_tell": 1}, "mean_difference": -0.01, "mean_absolute_difference_as_percent_of_the_mean_size": 1.3, "mean_absolute_difference_in_changes_between_members_as_percent_of_their_mean_size": 19.6}, "CCSD(T) against ωB97M-V": {"on_each_member's_sign": {"agree": 3, "disagree": 0}, "on_each_pair's_order": {"agree": 3, "disagree": 0}, "mean_difference": -0.02, "mean_absolute_difference_as_percent_of_the_mean_size": 0.8, "mean_absolute_difference_in_changes_between_members_as_percent_of_their_mean_size": 17.4}}}, {"quantity": "the threshold at 0 K of dissociative ionisation, in eV", "methods_and_checks": ["A threshold is the least energy that an electron has to bring for the parts at rest, with no barrier or resonance calculated, and a negative one means that the step gives out energy. Single points in PySCF, in a triple-zeta basis with diffuse functions (quadruple zeta for CCSD(T)), on ωB97X-D3(BJ) structures, with a shared spin–orbit shift and, unless the value is vertical, zero-point energy. A member may never have been made. Each ion has the lowest form that any start reached. Other isomers weren't searched for, and may lie lower. The check that follows covers only the members that are marked as within it. On 16 measured thresholds of dissociative ionisation (of halomethanes, three hydrides and three carbonyls), ωB97M-V is off by a mean of 0.25 eV (2.1%), which passes the limit of 3% that was set beforehand, as do its trends."], "members": [{"member": "e⁻ + ZrF(NMe2) → Zr(NMe2)⁺ (rearranged) + F + 2 e⁻", "note": "Zr(NMe2)⁺ has 1 new Zr–C contact at a bonding distance (2.59 Å) and 1 new Zr–H contact at a bonding distance (2.32 Å). So this value isn't comparable with an intact ion's. The methods disagree on the spin of ZrF(NMe2): the singlet is lower in ωB97M-V, by up to 0.04 eV. The relaxed ZrF(NMe2) is taken as the triplet in every method.", "ωB97M-V": 12.34, "PBE0-D3(BJ)": 12.26, "r²SCAN-D4": 12.41, "B2GP-PLYP-D3(BJ)": 12.33, "CCSD(T)": 12.42}, {"member": "e⁻ + ZrF2(NMe2) → ZrF(NMe2)⁺ + F + 2 e⁻", "ωB97M-V": 13.06, "PBE0-D3(BJ)": 12.94, "r²SCAN-D4": 13.04, "B2GP-PLYP-D3(BJ)": 13.06, "CCSD(T)": 13.13}, {"member": "e⁻ + ZrF3(NMe2) → ZrF2(NMe2)⁺ + F + 2 e⁻", "ωB97M-V": 13.33, "PBE0-D3(BJ)": 13.17, "r²SCAN-D4": 13.27, "B2GP-PLYP-D3(BJ)": 13.3, "CCSD(T)": 13.37}], "agreement": {"margin": 0.05, "all methods": {"on_each_member's_sign": {"agree": 3, "disagree": 0}, "on_each_pair's_order": {"agree": 3, "disagree": 0}}, "PBE0-D3(BJ) against ωB97M-V": {"on_each_member's_sign": {"agree": 3, "disagree": 0}, "on_each_pair's_order": {"agree": 3, "disagree": 0}, "mean_difference": -0.12, "mean_absolute_difference_as_percent_of_the_mean_size": 0.9, "mean_absolute_difference_in_changes_between_members_as_percent_of_their_mean_size": 8.1}, "r²SCAN-D4 against ωB97M-V": {"on_each_member's_sign": {"agree": 3, "disagree": 0}, "on_each_pair's_order": {"agree": 3, "disagree": 0}, "mean_difference": -0.00333, "mean_absolute_difference_as_percent_of_the_mean_size": 0.4, "mean_absolute_difference_in_changes_between_members_as_percent_of_their_mean_size": 13.1}, "B2GP-PLYP-D3(BJ) against ωB97M-V": {"on_each_member's_sign": {"agree": 3, "disagree": 0}, "on_each_pair's_order": {"agree": 3, "disagree": 0}, "mean_difference": -0.0133, "mean_absolute_difference_as_percent_of_the_mean_size": 0.1, "mean_absolute_difference_in_changes_between_members_as_percent_of_their_mean_size": 3.0}, "CCSD(T) against ωB97M-V": {"on_each_member's_sign": {"agree": 3, "disagree": 0}, "on_each_pair's_order": {"agree": 3, "disagree": 0}, "mean_difference": 0.0633, "mean_absolute_difference_as_percent_of_the_mean_size": 0.5, "mean_absolute_difference_in_changes_between_members_as_percent_of_their_mean_size": 4.0}}}, {"quantity": "the threshold at 0 K of dissociative attachment, with the electron on what remains, in eV", "methods_and_checks": ["A threshold is the least energy that an electron has to bring for the parts at rest, with no barrier or resonance calculated, and a negative one means that the step gives out energy. Single points in PySCF, in a triple-zeta basis with diffuse functions (quadruple zeta for CCSD(T)), on ωB97X-D3(BJ) structures, with a shared spin–orbit shift and, unless the value is vertical, zero-point energy. A member may never have been made. Each ion has the lowest form that any start reached. Other isomers weren't searched for, and may lie lower. Thresholds of attachment aren't checked against measurements."], "members": [{"member": "e⁻ + ZrF(NMe2) → Zr(NMe2)⁻ + F", "note": "The methods disagree on the spin of ZrF(NMe2): the singlet is lower in ωB97M-V, by up to 0.04 eV. The relaxed ZrF(NMe2) is taken as the triplet in every method. In the reference determinant of B2GP-PLYP-D3(BJ), Zr(NMe2)⁻ is a mixture of spins (⟨S²⟩ is 2.20, against 2.00 for a pure triplet), which makes B2GP-PLYP-D3(BJ) less sure.", "ωB97M-V": 6.18, "PBE0-D3(BJ)": 6.19, "r²SCAN-D4": 6.34, "B2GP-PLYP-D3(BJ)": 6.34, "CCSD(T)": 6.13}, {"member": "e⁻ + ZrF2(NMe2) → ZrF(NMe2)⁻ + F", "ωB97M-V": 6.29, "PBE0-D3(BJ)": 6.28, "r²SCAN-D4": 6.43, "B2GP-PLYP-D3(BJ)": 6.35, "CCSD(T)": 6.22}, {"member": "e⁻ + ZrF3(NMe2) → ZrF2(NMe2)⁻ + F", "ωB97M-V": 6.09, "PBE0-D3(BJ)": 6.02, "r²SCAN-D4": 6.17, "B2GP-PLYP-D3(BJ)": 6.05, "CCSD(T)": 5.97}], "agreement": {"margin": 0.05, "all methods": {"on_each_member's_sign": {"agree": 3, "disagree": 0}, "on_each_pair's_order": {"agree": 2, "disagree": 0, "too_close_to_tell": 1}}, "PBE0-D3(BJ) against ωB97M-V": {"on_each_member's_sign": {"agree": 3, "disagree": 0}, "on_each_pair's_order": {"agree": 3, "disagree": 0}, "mean_difference": -0.0233, "mean_absolute_difference_as_percent_of_the_mean_size": 0.5, "mean_absolute_difference_in_changes_between_members_as_percent_of_their_mean_size": 40.0}, "r²SCAN-D4 against ωB97M-V": {"on_each_member's_sign": {"agree": 3, "disagree": 0}, "on_each_pair's_order": {"agree": 3, "disagree": 0}, "mean_difference": 0.127, "mean_absolute_difference_as_percent_of_the_mean_size": 2.0, "mean_absolute_difference_in_changes_between_members_as_percent_of_their_mean_size": 40.0}, "B2GP-PLYP-D3(BJ) against ωB97M-V": {"on_each_member's_sign": {"agree": 3, "disagree": 0}, "on_each_pair's_order": {"agree": 2, "disagree": 0, "too_close_to_tell": 1}, "mean_difference": 0.06, "mean_absolute_difference_as_percent_of_the_mean_size": 1.4, "mean_absolute_difference_in_changes_between_members_as_percent_of_their_mean_size": 100.0}, "CCSD(T) against ωB97M-V": {"on_each_member's_sign": {"agree": 3, "disagree": 0}, "on_each_pair's_order": {"agree": 3, "disagree": 0}, "mean_difference": -0.08, "mean_absolute_difference_as_percent_of_the_mean_size": 1.3, "mean_absolute_difference_in_changes_between_members_as_percent_of_their_mean_size": 35.0}}}]}